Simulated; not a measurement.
{"material": "amorphous Ge₂₅Te₇₅", "family": "selector and phase-change alloys", "design": {"base": "Te", "second": "Ge", "second_percent": 25, "third": null, "third_percent": 0, "fourth": null, "fourth_percent": 0}, "nominal_atomic_percent": {"Ge": 25.0, "Te": 75.0}, "method": "One cell of this glass, which learned potentials quenched from the melt and DFT then relaxed. One cell's values scatter about the glass's. The melts were cooled under a load, which was chosen to bring six trial glasses near their measured densities. So fast a quench leaves more disorder than a real glass has, and the composition may really crystallise or unmix. The cells were relaxed in r²SCAN+rVV10 at one k-point, without spin, first by VASP and then more tightly by our DFT code, which moved this cell's atoms by up to 0.90 Å. The density, the neighbours, the spectrum and HSE06's levels are our DFT code's, of the cells as it left them. The moduli, the formation energy and any dielectric constant are VASP's, of the cells as VASP had left them. A cell counts as relaxed if no force is over 0.15 eV/Å. A learned potential proposes how the ions follow a strain or a field, and directions in which it slides are pinned. That can leave one cell's modulus a fifth too high. The moduli are Voigt's averages, an upper bound. Neighbours are counted within 0.4 Å of the sum of their covalent radii but not across four-membered rings, and their means are over the atoms. The mean bond length averages each kind of bond's median. The formation energy is from the elements' crystals and molecules, whose runs had their own cutoff and k-meshes, with no correction. The electrons' responses are plain r²SCAN's. The spectrum is our DFT code's, of independent electrons on a 2×2×2 mesh, with the empty bands raised by HSE06's shift. Tauc's line is fitted where α is 100,000 to 400,000 per cm. The index is at 1550 nm, from that spectrum alone. The index leaves out the defects' absorption, below the Tauc gap or under 0.25 eV in r²SCAN. A nearly gapless cell's index can be a fifth from the others'. In plain r²SCAN this cell's gap is 0.47 eV at Γ, but 0.30 eV on the spectrum's mesh, so a gap at Γ overstates its band gap.", "check_against_measurements": {"summary": "Against measurements on chalcogenide films and glasses, this method's mean error, and its root-mean-square error in a change, were: density 3% low and 4% (32 cases, and 1 with no value); Young's modulus 14% low and 20% (32 cases); index 7% high and 11% (18 cases); dielectric constant κ 4% high and 24% (8 cases, and 2 with no value); Tauc gap 22% low and 29% (27 cases). Over amorphous materials of all sorts, they were 1% high and 2% for 50 bond lengths, and 1% high and 13% for 53 coordination numbers. Between like materials the Tauc gap did no better than predicting no change. There were too few cases to judge dielectric constant κ. No formation energy or thermal conductivity was compared. The check didn't have our DFT code's relaxation, spectra and levels, so the errors with those are untested.", "properties": {"density": {"bar": "met", "least_change_taken_as_resolved": "10%"}, "Young's modulus": {"bar": "missed, with an error in a change of 20%, against a bar of 13% and 44% for predicting no change", "least_change_taken_as_resolved": "22%"}, "refractive index": {"bar": "missed, with an error in a change of 11%, against a bar of 3.5% and 22% for predicting no change", "least_change_taken_as_resolved": "13%"}, "mean bond length": {"bar": "missed, with an error in a change of 2.7% among films, against a bar of 2% and 22% for predicting no change", "least_change_taken_as_resolved": "4%"}, "mean coordination number": {"bar": "missed, with an error in a change of 13% (15% among films), against a bar of 10% and 69% for predicting no change", "least_change_taken_as_resolved": "17%"}}, "failed": {"Tauc gap, between like materials": "an error in a change of 29%, against a bar of 9% and 24% for predicting no change"}}, "atoms_in_the_cell": {"Ge": 25, "Te": 75}, "density_g_per_cm3": 5.465, "youngs_modulus_gpa": null, "mean_coordination": 2.62, "mean_bond_length_angstrom": 2.69, "formation_energy_ev_per_atom": 0.072, "refractive_index": 4.382, "tauc_gap_ev": 0.695, "bulk_modulus_gpa": null, "shear_modulus_gpa": null, "hse06_gap_between_levels_at_gamma_ev": 0.703, "failures": ["It gave no response to a field. As VASP had left it, its gap in r²SCAN is under 0.25 eV, which is too narrow for a finite field."], "structure_from_the_learned_potential": {"cubic_cell_side_angstrom": 15.052, "positions_angstrom": {"Ge": [[12.741, 12.018, 8.548], [1.393, 2.604, 3.829], [8.943, 3.369, 8.53], [8.781, 6.597, 5.385], [3.199, 9.697, 2.227], [10.519, 13.638, 6.12], [10.362, 7.785, 3.708], [9.252, 7.194, 8.833], [4.44, 6.776, 3.706], [0.938, 12.75, 1.146], [0.638, 9.893, 14.221], [5.257, 9.77, 11.368], [5.789, 8.765, 13.782], [8.044, 0.247, 12.819], [14.776, 3.511, 13.853], [7.088, 9.03, 2.449], [12.13, 0.667, 13.069], [9.667, 2.66, 6.283], [13.714, 9.59, 2.492], [5.998, 12.104, 14.342], [2.056, 5.711, 6.51], [7.874, 2.869, 2.966], [5.148, 13.401, 10.99], [3.594, 6.72, 9.88], [0.899, 1.652, 10.683]], "Te": [[6.157, 6.409, 12.546], [0.705, 8.987, 11.785], [0.076, 4.11, 5.814], [11.049, 2.965, 13.529], [8.461, 11.893, 13.176], [5.294, 8.478, 8.977], [6.597, 14.071, 6.664], [2.255, 7.708, 4.825], [6.373, 8.011, 5.068], [14.97, 9.562, 6.474], [10.164, 12.453, 8.414], [14.817, 0.346, 1.437], [14.894, 7.998, 0.764], [10.959, 9.879, 11.012], [10.388, 2.275, 2.674], [13.135, 9.416, 8.525], [4.228, 4.18, 3.789], [7.972, 1.205, 9.551], [14.061, 13.406, 6.773], [8.943, 5.764, 0.336], [11.517, 0.912, 6.727], [8.392, 13.47, 4.687], [6.208, 1.712, 1.308], [11.55, 6.021, 8.329], [11.675, 10.874, 1.399], [7.201, 11.755, 10.519], [11.972, 6.223, 12.673], [1.235, 6.51, 8.835], [3.185, 7.527, 12.344], [3.11, 12.272, 6.864], [2.598, 0.955, 1.517], [12.936, 7.965, 4.398], [13.98, 2.372, 9.236], [12.892, 3.54, 0.564], [6.039, 4.002, 14.523], [7.347, 5.431, 8.37], [3.27, 11.614, 11.221], [8.84, 0.325, 0.409], [7.234, 2.297, 5.418], [14.041, 11.92, 14.486], [13.436, 12.91, 10.898], [4.508, 7.511, 1.199], [12.405, 12.436, 4.793], [2.574, 3.423, 11.704], [6.987, 13.033, 1.539], [10.944, 3.96, 10.038], [9.182, 8.936, 6.966], [11.293, 6.68, 1.545], [12.326, 8.883, 13.226], [0.984, 1.808, 7.343], [4.577, 4.253, 9.914], [4.247, 4.287, 6.615], [14.89, 0.928, 13.043], [4.699, 0.36, 9.32], [5.487, 11.12, 3.077], [14.243, 0.928, 4.035], [8.856, 8.031, 11.292], [10.979, 4.194, 4.627], [1.941, 4.053, 0.059], [0.373, 11.368, 3.374], [1.697, 10.534, 8.419], [11.569, 14.269, 0.094], [14.448, 5.233, 11.934], [3.097, 14.176, 3.549], [5.428, 14.562, 13.335], [2.966, 10.885, 14.887], [9.63, 10.284, 3.356], [8.383, 9.364, 14.446], [0.391, 4.633, 2.253], [3.434, 1.091, 5.475], [1.946, 14.62, 9.391], [7.552, 5.442, 2.678], [11.254, 14.672, 10.849], [7.321, 2.744, 12.196], [5.771, 11.496, 7.417]]}}, "structure_relaxed_by_dft": {"cubic_cell_side_angstrom": 15.124, "positions_angstrom": {"Ge": [[12.787, 11.961, 8.703], [1.564, 2.054, 3.153], [9.083, 3.355, 8.621], [8.842, 6.607, 5.452], [3.376, 9.962, 2.361], [10.477, 13.655, 6.19], [10.424, 7.719, 3.73], [9.441, 7.189, 8.879], [4.635, 7.072, 3.774], [0.653, 12.706, 1.611], [0.739, 9.856, 14.405], [4.992, 9.702, 11.476], [5.802, 8.95, 13.913], [7.883, 0.177, 12.816], [14.812, 3.544, 13.944], [7.337, 9.183, 2.496], [12.063, 0.677, 12.854], [9.763, 2.647, 6.371], [13.822, 9.496, 2.641], [6.041, 12.261, 14.551], [2.027, 5.896, 6.465], [8.005, 2.912, 2.983], [4.935, 13.404, 11.166], [3.592, 6.669, 9.965], [0.855, 1.731, 10.615]], "Te": [[6.098, 6.555, 12.738], [0.762, 9.147, 11.915], [15.012, 4.503, 5.7], [11.061, 2.949, 13.732], [8.394, 12.052, 13.148], [5.174, 8.476, 9.019], [6.452, 14.287, 6.661], [2.4, 7.944, 4.858], [6.635, 8.26, 5.071], [15.036, 9.437, 6.642], [10.2, 12.396, 8.492], [14.134, 14.765, 1.503], [0.064, 7.979, 0.964], [11.077, 10.023, 11.264], [10.511, 2.22, 2.77], [13.206, 9.374, 8.758], [4.658, 4.478, 3.823], [8.249, 1.137, 9.657], [14.032, 13.37, 6.905], [9.104, 5.704, 0.255], [11.571, 0.838, 6.664], [8.313, 13.491, 4.786], [6.301, 1.784, 1.351], [11.719, 5.973, 8.445], [11.851, 10.881, 1.508], [7.009, 11.814, 10.591], [12.06, 6.293, 12.782], [1.249, 6.446, 8.89], [3.286, 7.482, 12.479], [3.099, 12.246, 6.891], [2.636, 1.273, 0.915], [12.969, 7.886, 4.515], [14.067, 2.43, 9.01], [12.948, 3.333, 0.597], [6.13, 3.972, 14.579], [7.48, 5.447, 8.452], [3.01, 11.649, 11.453], [8.878, 0.402, 0.262], [7.337, 2.361, 5.464], [14.128, 11.768, 14.77], [13.344, 12.947, 11.045], [4.466, 7.765, 1.219], [12.407, 12.466, 4.876], [2.641, 3.309, 11.776], [7.353, 13.233, 1.517], [11.014, 3.993, 10.202], [9.439, 8.889, 6.981], [11.376, 6.75, 1.521], [12.234, 8.896, 13.567], [0.829, 2.194, 6.965], [4.651, 4.239, 10.122], [4.169, 4.38, 6.554], [14.88, 0.989, 12.967], [4.62, 0.279, 9.457], [5.706, 11.28, 3.087], [14.598, 0.666, 3.966], [8.973, 8.177, 11.235], [11.096, 4.149, 4.696], [1.941, 4.143, 0.041], [0.325, 11.237, 3.768], [1.576, 10.696, 8.556], [11.256, 14.034, 14.614], [14.545, 5.32, 12.038], [3.153, 14.217, 2.849], [5.269, 14.664, 13.477], [2.812, 11.38, 0.098], [9.74, 10.29, 3.493], [8.358, 9.551, 14.487], [0.812, 4.529, 2.608], [3.499, 1.122, 4.754], [1.908, 14.866, 9.223], [7.702, 5.498, 2.613], [11.179, 14.752, 10.576], [7.502, 2.745, 12.241], [5.772, 11.684, 7.503]]}}, "structure_as_vasp_had_left_it": {"cubic_cell_side_angstrom": 15.119, "positions_angstrom": {"Ge": [[12.812, 11.948, 8.583], [1.212, 2.572, 3.791], [8.961, 3.378, 8.554], [8.836, 6.631, 5.395], [3.236, 9.643, 2.286], [10.505, 13.655, 6.142], [10.411, 7.78, 3.683], [9.397, 7.234, 8.799], [4.531, 6.834, 3.718], [1.068, 12.739, 1.297], [0.666, 9.851, 14.3], [5.046, 9.759, 11.496], [5.864, 8.944, 13.905], [8.004, 0.215, 12.815], [14.848, 3.545, 13.927], [7.165, 9.156, 2.48], [12.197, 0.605, 13.045], [9.688, 2.636, 6.322], [13.846, 9.561, 2.559], [6.004, 12.218, 14.451], [2.07, 5.771, 6.493], [7.928, 2.904, 2.938], [5.072, 13.449, 11.111], [3.601, 6.735, 9.935], [0.963, 1.672, 10.8]], "Te": [[6.083, 6.569, 12.662], [0.69, 9.132, 11.806], [0.072, 4.125, 5.843], [11.175, 2.941, 13.552], [8.473, 12.036, 13.222], [5.239, 8.559, 9.037], [6.479, 14.226, 6.642], [2.324, 7.797, 4.812], [6.474, 8.136, 5.018], [15.049, 9.458, 6.538], [10.232, 12.417, 8.457], [14.723, 0.277, 1.377], [15.064, 7.962, 0.838], [11.068, 10.026, 11.152], [10.439, 2.259, 2.688], [13.215, 9.358, 8.62], [4.353, 4.241, 3.848], [8.053, 1.189, 9.615], [14.06, 13.403, 6.81], [8.993, 5.769, 0.244], [11.528, 0.861, 6.755], [8.334, 13.455, 4.746], [6.234, 1.812, 1.261], [11.638, 5.971, 8.281], [11.856, 10.905, 1.396], [7.133, 11.806, 10.61], [12.167, 6.314, 12.631], [1.255, 6.441, 8.878], [3.23, 7.579, 12.421], [3.215, 12.227, 6.955], [2.35, 0.983, 1.464], [12.971, 7.95, 4.442], [14.147, 2.477, 9.333], [12.926, 3.565, 0.538], [6.041, 4.067, 14.509], [7.408, 5.51, 8.358], [3.121, 11.736, 11.371], [8.904, 0.345, 0.334], [7.263, 2.314, 5.408], [14.205, 11.913, 14.704], [13.43, 12.805, 10.984], [4.507, 7.5, 1.185], [12.431, 12.509, 4.779], [2.798, 3.267, 11.87], [7.041, 13.16, 1.581], [10.947, 4.015, 10.086], [9.286, 8.962, 6.928], [11.315, 6.791, 1.463], [12.301, 8.934, 13.424], [1.022, 1.879, 7.357], [4.733, 4.332, 10.136], [4.263, 4.336, 6.639], [14.99, 0.894, 13.112], [4.708, 0.327, 9.406], [5.485, 11.217, 3.101], [14.14, 1.004, 3.988], [8.99, 8.136, 11.204], [10.999, 4.172, 4.664], [1.946, 4.158, 0.107], [0.4, 11.376, 3.498], [1.626, 10.621, 8.496], [11.482, 14.167, 15.046], [14.697, 5.332, 12.016], [3.026, 14.234, 3.478], [5.37, 14.671, 13.433], [2.969, 10.916, 15.036], [9.678, 10.323, 3.349], [8.458, 9.475, 14.406], [0.398, 4.72, 2.304], [3.332, 1.155, 5.34], [1.943, 14.748, 9.405], [7.682, 5.497, 2.641], [11.311, 14.635, 10.814], [7.421, 2.763, 12.179], [5.906, 11.602, 7.528]]}}, "notes_on_the_results": {"why_null": "Values of youngs_modulus_gpa, bulk_modulus_gpa and shear_modulus_gpa that aren't known to be sound are left out."}, "run_times": ["melt and quench on a learned NEP in LAMMPS, and an anneal on PET-MAD-S 1.6, 6 runs (100 atoms): 1,110 to 1,408 s each on 4 vCPUs (AMD EPYC).", "r²SCAN+rVV10 relaxation in our DFT code, 6 runs (100 atoms): 181 to 488 s each on 8 vCPUs (AMD EPYC, Intel Xeon).", "r²SCAN optical spectrum and HSE06 levels in our DFT code, 6 runs (100 atoms): 143 to 482 s each on 16 vCPUs (AMD EPYC, Intel Xeon)."]}